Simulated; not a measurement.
{"formula": "Zr3NbS8", "space_group": "R-3m", "property": "magnetic ground state among collinear orders", "method": {"name": "r²SCAN+rVV10", "program": "dft", "known_error": "On metals with no moment on V to Ni or in an f shell in our tests, it told rightly whether a magnet has a net moment or is an antiferromagnet in 4 of 7, gave moments to 7 of 18 that have no magnetic order, and made weak magnets' moments several times too large. Its competing phases and elements may have used any of our builds. Put on one zero, their energies agreed within 0.13 meV per atom in nine of ten, but about one magnetic run in fifty ended in another state."}, "notes": ["The moments are spins alone, and a site's is that within a sphere whose radius is about 0.4 of its atom's shortest bond."], "caution": "Some of these results are doubtful; see the notes after them.", "structure": {"cell": {"a": 7.211, "c": 17.907}, "sites": [["Zr", "9d", 0.5, 0, 0.5], ["Nb", "3b", 0, 0, 0.5], ["S", "6c", 0, 0, 0.2489], ["S", "18h", 0.1622, 0.8378, 0.5815]], "relaxed_in": "r²SCAN+rVV10", "starting_structure": "a calculated one from the Alexandria database"}, "values": {"magnetic_order": "antiferromagnetic", "kind_of_order_is_decided_in_this_method": true, "net_moment_μB_per_formula_unit": 0.0, "site_moments_μB": {"Zr": [0.03, -0.03], "Nb": [0.36, -0.36]}, "list_of_orders": [{"order": "the ground state's order (spins opposed in none of the Nb–Nb pairs at 7.20 Å and all at 7.28 Å)", "energy_meV_per_magnetic_atom": -8.2}, {"order": "parallel spins (0.2 μB on Nb)", "energy_meV_per_magnetic_atom": 0}, {"order": "spins opposed in 2/3 of the Nb–Nb pairs at 7.20 Å and 1/3 at 7.28 Å (0.2 μB on Nb)", "energy_meV_per_magnetic_atom": 1.1}, {"order": "no moments", "energy_meV_per_magnetic_atom": 2.7}]}, "ground_state": {"method": "r²SCAN+rVV10", "program": "dft", "energy_above_hull_meV_per_atom": 53}, "notes_on_the_results": {"notes": ["By their coarse meshes of k-points, the list's energies can be several meV off.", "The crystal's relaxation began in space group C2/m with 12 atoms in the primitive cell, and ended within 0.03 Å of the higher symmetry of space group R-3m.", "Spins are parallel out to 7.21 Å, and opposed in all of the Nb–Nb pairs at 7.28 Å and in all at 10.25 Å. The spins form alternating (001) layers, 6.0 Å apart. DFT often gives a metal weak moments that the real one lacks, so this one's may not be real.", "This is the lowest state found from nine collinear starts. The list's distances and energies, per Nb, are from rougher runs with fewer k-points, on the structure relaxed from parallel spins. With the two compared states relaxed and with the full k-points, this state lies 10.1 meV per Nb below parallel spins.", "The ground state's Fermi level lies about 0.4 eV above a gap of about 0.6 eV, with 2 electrons between them for every 24 atoms."]}}